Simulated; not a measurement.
{"formula": "Bi2(SO4)3", "space_group": "R-3c", "property": "elastic stiffness", "method": {"name": "r²SCAN, from the stresses under small strains with the atoms relaxed, at 0 K", "program": "dft", "known_error": "In our tests of r²SCAN on semiconductors and insulators without moments, the bulk modulus was typically 6% from the measured one (167 crystals), and the shear modulus 4%, mostly too high (57)."}, "notes": ["The values leave out spin–orbit coupling.", "The remaining notes are on the crystal's structure and ground state.", "With spin–orbit coupling a gap in r²SCAN is usually too narrow, so it needn't be nearer the real one than the gap without."], "caution": "Some of these results are doubtful; see the notes after them.", "values": {"bulk_modulus_GPa": null, "shear_modulus_GPa": null, "young_modulus_GPa": null, "poisson_ratio": null, "elastically_stable": null, "elastic_constants_GPa": null, "density_g_per_cm3": 3.96}, "measured": ["Measured on Bi2(SO4)3 (phase not stated): density 5.08 g/cm³."], "structure": {"cell": {"a": 9.343, "c": 23.494}, "sites": [["Bi", "12c", 0, 0, 0.1424], ["S", "18e", 0.3, 0, 0.25], ["O", "36f", -0.0016, 0.2104, 0.1982], ["O", "36f", 0.016, 0.2001, 0.9184]], "relaxed_in": "r²SCAN", "starting_structure": "a calculated one from the Alexandria database"}, "ground_state": {"method": "r²SCAN", "program": "dft", "energy_above_hull_meV_per_atom": 40, "magnetic_order": "none"}, "notes_on_the_results": {"notes": ["A strain of about 1% moves atoms by up to 0.91 Å, and that cell ends about 6 meV per atom below the relaxed crystal. So the crystal is unstable, or only a small barrier keeps it from a lower structure, and there are no reliable elastic constants. Atoms of the site O2, counting that element's sites in the structure's order, move furthest, one of them roughly along [021], under the strain ε₁ = −0.2%, ε₂ = −0.8%, ε₆ = −0.9% (x along a and y in the plane of a and b).", "A linear fit to the stresses all the same gives, in GPa, C₁₁ = −2.5, C₁₂ = 70.1, C₁₃ = 16.1, C₃₃ = 11.4, C₄₄ = −0.3, C₁₄ = 26.8 (atoms relaxed under strains of about 1%, x along a and y in the plane of a and b). By those the crystal would be mechanically unstable, but such a fit can't show that it is. These numbers may be far off, and don't count as results.", "That fit includes the lower structure's stress, so its numbers aren't this crystal's.", "The remaining notes are on the crystal's structure and ground state.", "The crystal lies 40 meV per atom above another structure of this formula, one from the Materials Project in space group C2/c.", "Without spin–orbit coupling, a wide gap in r²SCAN of an oxide of Bi is typically within about 10% of the measured edge of absorption."]}, "run_times": {"this_property": ["r²SCAN relaxation in a fixed cell for the elastic constants, 4 runs (34 atoms, 3×3×3 k-mesh): from 42 s (9 steps) to 78 s (18 steps) on 16 vCPUs (AMD EPYC), summing to 3.9 min."]}}